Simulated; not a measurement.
{"formula": "ScFe4Al8", "space_group": "I4/mmm", "property": "orbital make-up of the electronic states", "method": {"name": "r²SCAN, with Löwdin's projections of the states", "program": "our DFT code", "known_error": "In our tests on 61 crystals, our DFT code and VASP agreed within 0.05 eV on a centre and 1 point on a share nine times in ten, but another choice of orbitals often changes a share by 10 to 60% of itself, and typically moves a centre by 0.1 eV, or by 0.3 for an early metal's d and 0.7 for a metal's p."}, "notes": ["Our DFT code projects the states on free atoms' orbitals, made orthogonal by Löwdin's method, and our own script averages over energy, so counts and shares are approximate.", "A shell's centre is the mean energy of the middle 80% of its filled states, over all its element's atoms, and its marks are the means around their 10% and 90% points. Its count includes its share of the bonds, so a formally empty shell has one too.", "Energies are from the Fermi level, and states are counted down to −12 eV, or −17 for Sc 3d and Al 3p. A shell may have gaps between its marks, so its centre is a mean and needn't be a level. Weight in a distant band can pull a mark far out, and the centre too.", "Densities of states are of both spins, and are converged to about 5%, except beside narrow peaks and in dips. Those at the Fermi level are averaged over about 0.1 eV, so beside a steep edge they take in its tail.", "The rest of the states lies in shells that aren't named, such as most elements' outer s, or in no orbital, as between the atoms. Most metals' empty p shells aren't projected on, so their neighbours' counts and shares take in part of that weight.", "The d shell of Sc is wide enough to take in part of the neighbours' states, so its weight in the filled states and at the Fermi level can be too high.", "The remaining notes are on the crystal's structure and ground state.", "r²SCAN can give a metal moments that are too large, or that the real one lacks, and can choose the wrong order."], "structure": {"cell": {"a": 8.609, "c": 4.97}, "sites": [["Sc", "2a", 0, 0, 0], ["Fe", "8f", 0.25, 0.25, 0.25], ["Al", "8i", 0.3374, 0, 0], ["Al", "8j", 0.2815, 0.5, 0]], "relaxed_in": "r²SCAN", "starting_structure": "a calculated one from the Materials Project"}, "values": {"filled_shells": {"Sc 3d": {"electrons_per_atom": 2.0, "centre_eV": -1.94, "lower_mark_eV": -5.4, "upper_mark_eV": -0.3}, "Fe 3d": {"electrons_per_atom": 6.9, "centre_eV": -2.3, "lower_mark_eV": -4.2, "upper_mark_eV": -0.8}, "Al 3p": {"electrons_per_atom": 2.3, "centre_eV": -3.89, "lower_mark_eV": -8.0, "upper_mark_eV": -1.0}}, "states_at_the_fermi_level_per_eV_per_atom": 0.45, "mean_states_per_eV_per_atom_in_ranges_from_the_fermi_level": {"−1.5 to 0 eV": 0.61, "−0.3 to 0 eV": 0.48, "0 to 0.3 eV": 0.46, "0 to 1.5 eV": 0.49}, "shares_at_the_fermi_level_percent": {"Fe 3d": 55, "Al 3p": 25, "Sc 3d": 11, "the rest": 10}, "states_at_the_fermi_level_per_eV_per_atom_of_its_element": {"Sc 3d": 0.63, "Fe 3d": 0.79, "Al 3p": 0.18}}, "ground_state": {"method": "r²SCAN", "program": "our DFT code", "energy_above_hull_meV_per_atom": 0, "magnetic_order": "ferromagnetic"}, "notes_on_the_results": {"notes": ["Within 1.5 eV of the Fermi level the density of states, per eV and atom and averaged over about 0.1 eV, is highest (0.86) at −1.10 eV. Within 1.5 eV of the Fermi level it is lowest (0.35) at +0.60 eV."]}, "run_times": {"this_property": ["Our DFT code, r²SCAN single point with density of states (13 atoms, 8×8×8 k-mesh, 15×15×15 k-mesh for the density of states, spin-polarised): 56 s on 16 vCPUs (Intel Xeon)."]}}